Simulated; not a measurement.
{"property": "binding energies and charge levels of a defect pair", "host": "silicon", "formula": "Si", "space_group": "Fd-3m", "defect": "N on a site of Si next to an interstitial Ni", "symbol": "N_Si–Ni_i", "method": "The defects' values and the gaps are calculated by DFT, and not measured. The main ones are the hybrid HSE06's, with r²SCAN's beside them where those were obtained. The program is the DFT code, a plane-wave PAW code, at 420 eV, with one mean-value k-point in each supercell. In every functional the cell is held at r²SCAN's lattice, and the host's sites and the distances between them are r²SCAN's. At each charge r²SCAN relaxed many starts in the small cell (sites, bonds made or broken, spins and random moves), and the best of those in the main cell. HSE06 then relaxed the best few at the charges that might be stable, with further starts where a carrier might settle on one atom. In the main cell the lowest states' energies add r²SCAN's change from that k-point to a 2×2×2 mesh. Charged cells have Kumagai and Oba's correction (Phys. Rev. B 89, 195205), by our own code, with the static permittivity. Band edges are the perfect crystal's in the same functional, a hybrid's from a coarse mesh plus r²SCAN's change to a fine one, and they aren't shifted to the measured gap. As a check of the size, r²SCAN's lowest structures were relaxed again in the large cell. There is no spin–orbit coupling, dispersion term or vibrational energy. Each run's spin is collinear and fixed. Open shells with no net spin were tried only on dangling bonds in a covalent crystal, or where some moments had turned over by themselves. Holes on separate anions were mostly tried only with parallel spins, so their net spin is undecided.", "known_error": "Against 60 measured levels of pairs, most of them in Si and none a deep one in an oxide, this method's HSE06 missed by 0.09 eV on average and by at most 0.42, so close levels or spins may be in the wrong order, and 14 of the 60 came out metastable or at or beyond a band's edge. Against 18 measured binding energies HSE06 missed by 0.21 eV on average and by at most 0.74, nearly always binding too strongly. Other functionals' values weren't checked against measurements. Levels in wide-gap oxides and nitrides are probably less sure, since they move with the share of exact exchange. The large cell moved about 95% of r²SCAN's levels and bindings by 0.09 eV or less, though it tends to move a layered host's further. Searching 61 defects again, with three times the random moves, found a lower state in HSE06 for 5 of them, by 0.2 to 0.5 eV, and at 7 of 183 stable charges.", "definitions": "The two parts are nearest neighbours of their kinds of site, and an interstitial lies beside its partner or on an atom beside it. A binding energy is the separate parts' energy less the pair's, so it's positive where they attract. At a fixed charge the parts share it in the cheapest way that their counted states allow, which may leave a hole (h⁺) or an electron (e⁻) to the crystal. At a given Fermi level each has its own stable charge, and electrons come and go at that level. A neutral defect is the lowest of its neutral state and its charged ones with their carriers given to the crystal, at the band's edge or self-trapped. Each charge has the lowest sites, shape and spin that were found for it, so a level may join states on unlike sites. Levels are thermodynamic. Stable charges, structures and unlabelled values are HSE06's. A level at or just beyond an edge is of a localised state, and may lie inside the real gap, above all where HSE06's is too narrow. Another functional's values are for the same charges, from its own valence band, and may lie outside its own gap. They're left out where no such state was obtained in it, or its lowest isn't counted. A state isn't counted if a carrier has over 30% of its weight spread on the far half of the atoms, so shallow, hydrogen-like levels are missing, and such a donor or acceptor shows as charged across the gap. Nor is one in which the host breaks down at an extreme charge, by joining its anions with more holes than the parts bring or by further atoms leaving their sites, though most that have a milder charge's shape do count, as do most pairs with v_O at +2. Such states weren't searched in full. A state's energy is its cell's less the perfect cell's, with its electrons exchanged at the valence band's top and no reservoir for its atoms. Its nearest atoms are in Å from its middle. An atom's moment is the spin in its share of the cell, which can be a neighbour's dangling bond's. A small v is a vacancy.", "notes_with_values_in_HSE06_unless_they_name_another_method": ["Some of these results are doubtful; see the notes after them."], "band_gap_eV": {"HSE06": 1.14, "r2SCAN": 0.77}, "binding_energies": {"at_fixed_charge": [{"reaction": "N_Si(+1) + Ni_i(0) → N_Si–Ni_i(+1)", "binding_eV": {"HSE06": 0.33, "r2SCAN": 0.39, "r2SCAN_in_the_large_cell": 0.39}}, {"reaction": "N_Si(0) + Ni_i(0) → N_Si–Ni_i(0)", "binding_eV": {"HSE06": 0.45, "r2SCAN": 0.57, "r2SCAN_in_the_large_cell": 0.57}}, {"reaction": "N_Si(-1) + Ni_i(0) → N_Si–Ni_i(-1)", "binding_eV": {"HSE06": 0.9, "r2SCAN": 0.95, "r2SCAN_in_the_large_cell": 0.93}}], "by_fermi_level_in_HSE06": [{"fermi_level": "the valence band's top", "reaction": "N_Si(+1) + Ni_i(0) → N_Si–Ni_i(+1)", "binding_eV": {"HSE06": 0.33}}, {"fermi_level": "mid-gap", "reaction": "N_Si(0) + Ni_i(0) + e⁻ → N_Si–Ni_i(-1)", "binding_eV": {"HSE06": 0.54}}, {"fermi_level": "the conduction band's bottom", "reaction": "N_Si(-1) + Ni_i(0) → N_Si–Ni_i(-1)", "binding_eV": {"HSE06": 0.9}}], "between_neutral_defects_in_HSE06": {"binding_eV": {"HSE06": 0.45}, "with_their_carriers_in_the_crystal": []}}, "stable_charges_in_HSE06": [1, 0, -1], "charge_transition_levels": [{"transition": "(+1/0)", "above_valence_band_eV": {"HSE06": 0.35, "r2SCAN": -0.01, "r2SCAN_in_the_large_cell": -0.01}, "below_conduction_band_in_HSE06_eV": 0.79}, {"transition": "(0/-1)", "above_valence_band_eV": {"HSE06": 0.48, "r2SCAN": 0.3, "r2SCAN_in_the_large_cell": 0.32}, "below_conduction_band_in_HSE06_eV": 0.66}], "parts_alone": {"N_Si": {"stable_charges_in_HSE06": [1, 0, -1], "charge_transition_levels": [{"transition": "(+1/0)", "above_valence_band_eV": {"HSE06": 0.47, "r2SCAN": 0.17, "r2SCAN_in_the_large_cell": 0.17}, "below_conduction_band_in_HSE06_eV": 0.68}, {"transition": "(0/-1)", "above_valence_band_eV": {"HSE06": 0.93, "r2SCAN": 0.68, "r2SCAN_in_the_large_cell": 0.67}, "below_conduction_band_in_HSE06_eV": 0.22}]}, "Ni_i": {"stable_charges_in_HSE06": [0], "charge_transition_levels": [], "levels_at_or_just_beyond_an_edge_in_HSE06": [{"transition": "(+1/0)", "above_valence_band_eV": {"HSE06": -0.02}, "below_conduction_band_in_HSE06_eV": 1.16}]}}, "states": [{"method": "HSE06, with r²SCAN's change to the finer mesh in its energy", "charge": 1, "stable_for_fermi_levels_eV": [0.0, 0.35], "net_spin_μB": 0, "structure": "One Ni lies between the sites, with 1 N at 1.90 Å and 4 Si at 2.15 to 2.50 Å. One N lies 0.55 Å from a 4-fold site of Si, with 3 Si at 1.88 to 1.92 Å and 1 Ni at 1.90 Å. Those two atoms are 1.90 Å apart.", "energy_eV": {"HSE06": -5583.741}, "of_which_Kumagai_Oba_correction_eV": 0.126, "nearest_atoms": ["Ni 0.08 0.68 -0.66", "N -0.08 -0.68 0.66", "Si -1.46 -1.58 1.57", "Si 0.84 -1.65 -0.71", "Si 0.84 0.70 1.64", "Si -1.97 1.14 -1.15", "Si -0.37 2.40 -2.42", "Si 2.24 2.24 0.34", "Si 2.24 -0.35 -2.25", "Si 0.97 3.72 -1.00", "Si 0.97 0.99 -3.74"], "next_state_found": {"method": "HSE06, with r²SCAN's change to the finer mesh in its energy", "higher_by_eV": {"HSE06": 0.17}, "net_spin_μB": 0, "structure": "One Ni lies between the sites, with 1 N at 1.82 Å and 5 Si at 2.25 to 2.76 Å. One N lies 0.56 Å from a 4-fold site of Si, with 2 Si at 1.79 to 1.80 Å and 1 Ni at 1.82 Å. Those two atoms are 1.82 Å apart."}}, {"method": "HSE06, with r²SCAN's change to the finer mesh in its energy", "charge": 0, "stable_for_fermi_levels_eV": [0.35, 0.48], "net_spin_μB": 1, "structure": "One Si lies between the sites, with 1 N at 1.74 Å, 1 Ni at 2.10 Å and 5 Si at 2.38 to 2.97 Å. One Ni lies 0.59 Å from a 4-fold site of Si, with 4 Si at 2.10 to 2.27 Å. One N lies 0.77 Å from a 4-fold site of Si, with 3 Si at 1.74 to 1.80 Å. Its largest moments, in μB, are 0.34 on Ni and 0.20 on Si.", "energy_eV": {"HSE06": -5583.392}, "of_which_Kumagai_Oba_correction_eV": 0, "nearest_atoms": ["Si -0.41 0.42 0.31", "Ni 0.95 -0.96 1.11", "N -0.54 0.55 -1.42", "Si -1.80 -0.51 -2.14", "Si 0.52 1.81 -2.13", "Si 2.01 0.80 1.95", "Si -0.81 -2.00 1.98", "Si 2.01 -1.97 -0.63", "Si -2.03 2.05 0.94", "Si 0.65 -3.33 3.34", "Si 3.34 -0.64 3.34", "Si -0.63 -2.06 -3.45"], "next_state_found": {"method": "HSE06, with r²SCAN's change to the finer mesh in its energy", "higher_by_eV": {"HSE06": 0.04}, "net_spin_μB": 1, "structure": "One Ni lies between the sites, with 7 Si at 2.23 to 2.67 Å. One N lies 0.67 Å from a 4-fold site of Si, with 3 Si at 1.82 to 1.83 Å. Those two atoms are 3.27 Å apart. Its largest moments, in μB, are 0.43 on Si and 0.13 on Ni."}}, {"method": "HSE06, with r²SCAN's change to the finer mesh in its energy", "charge": -1, "stable_for_fermi_levels_eV": [0.48, 1.14], "net_spin_μB": 0, "structure": "One Si lies between the sites, with 1 N at 1.76 Å, 1 Ni at 2.07 Å and 5 Si at 2.37 to 2.98 Å. One Ni lies 0.55 Å from a 4-fold site of Si, with 4 Si at 2.07 to 2.23 Å. One N lies 0.74 Å from a 4-fold site of Si, with 3 Si at 1.76 to 1.79 Å.", "energy_eV": {"HSE06": -5582.912}, "of_which_Kumagai_Oba_correction_eV": 0.076, "nearest_atoms": ["Si -0.41 0.42 0.36", "Ni 0.97 -0.97 1.03", "N -0.56 0.56 -1.39", "Si -1.80 -0.52 -2.11", "Si 0.51 1.80 -2.11", "Si -0.78 -1.90 1.98", "Si 1.89 0.78 1.98", "Si 2.01 -2.02 -0.64", "Si -2.03 2.03 0.96", "Si 3.30 -0.65 3.32", "Si 0.64 -3.30 3.32"], "next_state_found": {"method": "HSE06, with r²SCAN's change to the finer mesh in its energy", "higher_by_eV": {"HSE06": 0.26}, "net_spin_μB": 0, "structure": "One Ni lies between the sites, with 7 Si at 2.16 to 2.77 Å. One N lies 0.82 Å from a 4-fold site of Si, with 3 Si at 1.80 to 1.82 Å. Those two atoms are 3.27 Å apart."}}, {"method": "HSE06, with r²SCAN's change to the finer mesh in its energy", "charge": -2, "stable_for_fermi_levels_eV": null, "net_spin_μB": 1, "structure": "One N lies 0.80 Å from a 4-fold site of Si, with 3 Si at 1.76 to 1.78 Å. One Ni lies 0.51 Å from a 4-fold site of Si, with 4 Si at 2.07 to 2.22 Å. One Si lies between the sites, with 1 N at 1.76 Å, 1 Ni at 2.07 Å and 5 Si at 2.37 to 2.95 Å. Its largest moments, in μB, are 0.18 on Ni.", "energy_eV": {"HSE06": -5581.369}, "of_which_Kumagai_Oba_correction_eV": 0.325}, {"method": "HSE06, with r²SCAN's change to the finer mesh in its energy", "charge": -3, "stable_for_fermi_levels_eV": null, "net_spin_μB": 0, "structure": "One N lies 0.81 Å from a 4-fold site of Si, with 3 Si at 1.76 to 1.80 Å. One Si lies between the sites, with 1 N at 1.80 Å, 3 Si at 2.27 to 2.82 Å and 1 Ni at 2.38 Å. One Ni lies 0.42 Å from a 4-fold site of Si, with 5 Si at 2.19 to 2.38 Å.", "energy_eV": {"HSE06": -5579.499}, "of_which_Kumagai_Oba_correction_eV": 0.808}], "search": {"charges_tried": [-3, -2, -1, 0, 1, 2, 3], "r2SCAN_relaxations_in_the_small_cell": 463, "r2SCAN_relaxations_in_the_main_cell": 47, "HSE06_relaxations": 18}, "host_crystal": {"lattice": "relaxed in r²SCAN", "primitive_cell_Å": ["0.0000 2.7221 -2.7221", "-2.7221 -2.7221 0.0000", "0.0000 2.7221 2.7221"], "atoms_Å": ["Si -2.0415 0.6805 -2.0416", "Si -0.6805 2.0416 2.0416"], "static_permittivity_in_r2SCAN_xx_yy_zz": [11.7, 11.7, 11.7], "supercells": {"small": {"atoms": 64, "nearest_image_Å": 10.9}, "main": {"atoms": 216, "nearest_image_Å": 16.3, "matrix": [[-3, -6, -3], [-3, 0, 3], [-3, 0, -3]], "k_point": [0.23, -0.23, -0.25]}, "large": {"atoms": 512, "nearest_image_Å": 21.8}}}, "notes_on_the_results": {"notes_with_values_in_HSE06_unless_they_name_another_method": ["N_Si–Ni_i(0) has more of the host's atoms off their sites than at +1, so its further carriers may be held by the rearranged host as much as by the defect.", "N_Si–Ni_i(-1) has more of the host's atoms off their sites than at +1, so its further carriers may be held by the rearranged host as much as by the defect."]}, "run_times": ["search of many r²SCAN relaxations, four at a time, in the small cell, 12 runs (64 to 65 atoms): 670 to 1,436 s each on 16 vCPUs (AMD EPYC).", "r²SCAN relaxation, in the main cell, 48 runs: 70 to 633 s each on 8 vCPUs (AMD EPYC, Intel Xeon).", "HSE06 band edges, in the primitive cell (2 atoms): 7 s on 32 vCPUs (AMD EPYC).", "r²SCAN band edges, in the primitive cell, 2 runs (2 atoms): 6 to 14 s each on 32 vCPUs (AMD EPYC).", "HSE06 relaxation, in the main cell, 19 runs: 7 to 28 s each on one H100.", "r²SCAN single point, in the main cell on 2×2×2 k-points, 21 runs: 87 to 340 s each on 16 vCPUs (AMD EPYC).", "r²SCAN single point, in the main cell, 11 runs: 60 to 185 s each on 8 vCPUs (AMD EPYC).", "r²SCAN relaxation, in the large cell: 113 s on 32 vCPUs (AMD EPYC).", "r²SCAN relaxation, in the large cell, 3 runs: 9 to 18 s each on one H100."]}